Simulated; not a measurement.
{"material": "amorphous In₂Zn₂O₅ on GaN", "family": "amorphous insulators on GaN and silicon carbide", "design": {"channel": "GaN", "host": "Zn", "guest": "In", "share": 0.5, "nitrogen": 0}, "what": "one cell of amorphous In₂Zn₂O₅", "formula": "In28Zn28O70", "method": "Quenched from the melt with the learned potential PET-MAD, which also gave the vibrations, and relaxed with its cell in r²SCAN (our DFT code). The gap with vibrations is from one snapshot, so its difference from the gap at rest is noisy. A gap is at Γ. It passes over one filled level for every 20 anions, and up to as many empty ones that are spread over fewer than ten atoms. The optical permittivity is from r²SCAN in VASP.", "check_against_measurements": {"summary": "Barriers for holes were compared with 18 photoemission values from three groups, mostly of simple oxides on GaN. A change of insulator within one group's values was 0.63 eV off, against 1.03 eV for predicting no change, but among the metal oxides alone it was hardly better than predicting no change. Barriers for electrons failed the same check (1.6 eV off, no better than no change), and oxynitrides, the interface's own dipole and the other properties are unchecked.", "properties": {"barrier for holes": {"bar": "missed, with an error in a change of 0.63 eV, where 0.5 was allowed and predicting no change gives 1.03", "least_change_taken_as_resolved": "0.65 eV"}}, "failed": {"barrier for electrons": "an error in a change of 1.63 eV, against a bar of 0.50 and 1.60 for predicting no change"}}, "known_limit": "Against 12 measured cases on GaN and SiC, ten of this method's conduction edges were within about 0.8 eV, as often high as low. MgO's was about 3 eV too low, and that of an oxide of Al and Ti 1.5 eV too high. So a change in the barrier for electrons between insulators was no better than predicting none.", "caveats": ["By our own rule, a cell is partly crystallised if its cations' strongest Bragg peak is over half a perfect crystal's. Glassy ones have 0.15 to 0.4 of it, and some lie between.", "The hybrid's gaps of these glasses can miss those of real films by about 2 eV either way. Silica's is 9.9 eV against a measured 8.9 (Afanas'ev and Stesmans, 2000), and MgO's barriers on GaN are 2.3 eV for holes and 0.1 for electrons, against a measured 1.2 and 2.8 (Supardan and colleagues, 2019)."], "quench_ps": 15.0, "partly_crystallised": false, "density_g_cm3": 6.226, "optical_permittivity_zz": 4.558, "gap_ev": {"r2scan": 1.023, "hse06": 2.1, "dielectric_dependent_pbe0": 2.536, "dielectric_dependent_pbe0_with_vibrations": 2.434}, "cations": {"In": {"anions_around": 5.286, "median_bond_angstrom": 2.149}, "Zn": {"anions_around": 4.107, "median_bond_angstrom": 1.984}}, "largest_force_left_ev_angstrom": 0.041, "structure_from_learned_potential": {"lattice_angstrom": [[11.845, 0.0, 0.0], [0.0, 11.845, 0.0], [0.0, 0.0, 11.845]], "sites_fractional": [["In", 0.2958, 0.0357, 0.2205], ["Zn", 0.9022, 0.8936, 0.7051], ["O", 0.7572, 0.5247, 0.625], ["O", 0.3449, 0.3754, 0.6716], ["Zn", 0.199, 0.1855, 0.9438], ["In", 0.4722, 0.0444, 0.4734], ["O", 0.4565, 0.9472, 0.9904], ["In", 0.6118, 0.1313, 0.2662], ["Zn", 0.06, 0.8942, 0.306], ["O", 0.1249, 0.9792, 0.1732], ["O", 0.0317, 0.4414, 0.9089], ["O", 0.1097, 0.3812, 0.6603], ["Zn", 0.0511, 0.4564, 0.0798], ["O", 0.5442, 0.4228, 0.7865], ["In", 0.8239, 0.3112, 0.2134], ["O", 0.8939, 0.966, 0.0766], ["In", 0.8188, 0.5241, 0.4545], ["O", 0.2599, 0.3391, 0.9284], ["In", 0.9925, 0.1057, 0.1318], ["Zn", 0.3904, 0.2709, 0.2925], ["O", 0.6079, 0.9832, 0.3808], ["O", 0.2254, 0.6748, 0.7886], ["Zn", 0.0481, 0.5225, 0.622], ["O", 0.375, 0.5287, 0.904], ["O", 0.7208, 0.5358, 0.8733], ["O", 0.0773, 0.2309, 0.0449], ["O", 0.8177, 0.3594, 0.4031], ["Zn", 0.5582, 0.3768, 0.1118], ["In", 0.6893, 0.372, 0.7103], ["Zn", 0.6789, 0.2706, 0.4636], ["O", 0.9724, 0.2271, 0.2617], ["Zn", 0.2137, 0.3977, 0.5187], ["O", 0.049, 0.7344, 0.2661], ["O", 0.1091, 0.2963, 0.4381], ["O", 0.6582, 0.0488, 0.117], ["In", 0.8213, 0.1369, 0.6895], ["In", 0.9441, 0.2864, 0.9207], ["O", 0.3328, 0.8603, 0.2296], ["O", 0.5116, 0.2103, 0.4025], ["In", 0.1147, 0.6647, 0.4357], ["O", 0.9401, 0.1638, 0.5672], ["O", 0.5907, 0.4032, 0.5416], ["In", 0.7699, 0.0648, 0.9669], ["Zn", 0.4483, 0.3173, 0.5443], ["In", 0.4414, 0.7936, 0.1009], ["O", 0.8477, 0.2043, 0.0464], ["O", 0.7923, 0.9689, 0.5986], ["In", 0.8792, 0.8182, 0.9542], ["O", 0.1539, 0.591, 0.0334], ["In", 0.5114, 0.1177, 0.0121], ["O", 0.5284, 0.615, 0.3756], ["Zn", 0.1224, 0.3093, 0.2671], ["O", 0.7148, 0.8862, 0.9665], ["O", 0.4571, 0.8535, 0.4992], ["O", 0.3109, 0.9075, 0.7353], ["O", 0.6206, 0.5333, 0.0883], ["Zn", 0.6252, 0.6122, 0.2336], ["O", 0.6715, 0.2057, 0.6284], ["In", 0.6093, 0.8042, 0.3875], ["O", 0.9924, 0.9987, 0.4038], ["In", 0.3146, 0.8329, 0.4035], ["O", 0.7966, 0.7904, 0.7651], ["O", 0.1842, 0.109, 0.5903], ["O", 0.4141, 0.4011, 0.1925], ["In", 0.5515, 0.5559, 0.9099], ["In", 0.0715, 0.6277, 0.8819], ["O", 0.1711, 0.4392, 0.1893], ["Zn", 0.8811, 0.7184, 0.263], ["In", 0.206, 0.6956, 0.1681], ["O", 0.1498, 0.8363, 0.4641], ["O", 0.8917, 0.4452, 0.1187], ["Zn", 0.9433, 0.2464, 0.428], ["O", 0.3621, 0.1389, 0.8428], ["O", 0.3505, 0.3917, 0.4233], ["O", 0.2641, 0.6636, 0.3424], ["O", 0.2069, 0.565, 0.5586], ["O", 0.7695, 0.6102, 0.3139], ["O", 0.2415, 0.1946, 0.2776], ["O", 0.0521, 0.8189, 0.9072], ["O", 0.6264, 0.1077, 0.8722], ["O", 0.6537, 0.2968, 0.2109], ["O", 0.1783, 0.0222, 0.9279], ["Zn", 0.2068, 0.1574, 0.4356], ["In", 0.3824, 0.5311, 0.3132], ["O", 0.5857, 0.7808, 0.207], ["Zn", 0.1479, 0.3692, 0.8143], ["Zn", 0.0523, 0.0388, 0.8205], ["Zn", 0.3291, 0.6885, 0.9171], ["O", 0.4599, 0.6534, 0.6616], ["O", 0.9838, 0.564, 0.4755], ["O", 0.6739, 0.7319, 0.5332], ["Zn", 0.1653, 0.8243, 0.752], ["Zn", 0.0852, 0.9808, 0.538], ["O", 0.2691, 0.7973, 0.024], ["O", 0.8836, 0.033, 0.8239], ["O", 0.3107, 0.0184, 0.4025], ["O", 0.9034, 0.6443, 0.9278], ["O", 0.0715, 0.2047, 0.8104], ["Zn", 0.1352, 0.8975, 0.0253], ["O", 0.4979, 0.7275, 0.9353], ["Zn", 0.5748, 0.8715, 0.8855], ["Zn", 0.0708, 0.2242, 0.6399], ["In", 0.3002, 0.4599, 0.061], ["In", 0.4129, 0.3152, 0.8346], ["O", 0.9978, 0.636, 0.7188], ["O", 0.5605, 0.9149, 0.7264], ["Zn", 0.3074, 0.0801, 0.6926], ["O", 0.4434, 0.1253, 0.1817], ["In", 0.5784, 0.5811, 0.551], ["O", 0.496, 0.2911, 0.9902], ["In", 0.8158, 0.9996, 0.4255], ["In", 0.3226, 0.5506, 0.6966], ["Zn", 0.3316, 0.9696, 0.8894], ["In", 0.7931, 0.5648, 0.0391], ["O", 0.8286, 0.2914, 0.7852], ["O", 0.7897, 0.8573, 0.3188], ["O", 0.3703, 0.6205, 0.1459], ["O", 0.7627, 0.1534, 0.3662], ["O", 0.4452, 0.1358, 0.6191], ["In", 0.7261, 0.8851, 0.1502], ["O", 0.818, 0.7311, 0.111], ["Zn", 0.6866, 0.8454, 0.649], ["O", 0.0567, 0.9274, 0.6904], ["Zn", 0.4362, 0.8203, 0.6645], ["In", 0.8289, 0.6186, 0.7606], ["Zn", 0.5648, 0.093, 0.7241]]}, "structure_after_r2scan": {"lattice_angstrom": [[12.142, 0.091, -0.244], [0.091, 11.705, -0.023], [-0.244, -0.023, 11.575]], "sites_fractional": [["In", 0.2924, 0.0372, 0.2147], ["Zn", 0.9154, 0.8783, 0.7149], ["O", 0.7588, 0.5167, 0.6295], ["O", 0.3427, 0.3741, 0.6637], ["Zn", 0.1951, 0.1887, 0.95], ["In", 0.4741, 0.0444, 0.4696], ["O", 0.462, 0.9435, 0.9879], ["In", 0.607, 0.1347, 0.2644], ["Zn", 0.0096, 0.8975, 0.2573], ["O", 0.1262, 0.9817, 0.1692], ["O", 0.0276, 0.446, 0.9118], ["O", 0.1078, 0.3839, 0.6611], ["Zn", 0.0468, 0.475, 0.0817], ["O", 0.5414, 0.4176, 0.7823], ["In", 0.8222, 0.3085, 0.2211], ["O", 0.8999, 0.9498, 0.1237], ["In", 0.8201, 0.5231, 0.4619], ["O", 0.2581, 0.3394, 0.9291], ["In", 0.9905, 0.1065, 0.137], ["Zn", 0.3865, 0.2733, 0.2868], ["O", 0.6081, 0.9835, 0.3813], ["O", 0.2202, 0.6816, 0.7757], ["Zn", 0.0498, 0.5283, 0.6175], ["O", 0.3708, 0.5301, 0.8924], ["O", 0.7167, 0.5347, 0.8707], ["O", 0.0774, 0.2296, 0.054], ["O", 0.8266, 0.3548, 0.4142], ["Zn", 0.5541, 0.3808, 0.1157], ["In", 0.6881, 0.3665, 0.7176], ["Zn", 0.6876, 0.2696, 0.4652], ["O", 0.9736, 0.2291, 0.2678], ["Zn", 0.2187, 0.3953, 0.5199], ["O", 0.0423, 0.7338, 0.2645], ["O", 0.1158, 0.2961, 0.4368], ["O", 0.6567, 0.0518, 0.1164], ["In", 0.8335, 0.1324, 0.6918], ["In", 0.9449, 0.2905, 0.9315], ["O", 0.3262, 0.8582, 0.2277], ["O", 0.5079, 0.2097, 0.3972], ["In", 0.1121, 0.6718, 0.4315], ["O", 0.9519, 0.1523, 0.5699], ["O", 0.5932, 0.3972, 0.541], ["In", 0.7619, 0.071, 0.9658], ["Zn", 0.4521, 0.3155, 0.5406], ["In", 0.4396, 0.7946, 0.0989], ["O", 0.8501, 0.198, 0.0518], ["O", 0.8036, 0.9635, 0.6036], ["In", 0.8737, 0.8141, 0.9682], ["O", 0.153, 0.6035, 0.0318], ["In", 0.5015, 0.1191, 0.0023], ["O", 0.5279, 0.6137, 0.3744], ["Zn", 0.1207, 0.31, 0.2562], ["O", 0.7184, 0.893, 0.9698], ["O", 0.4596, 0.8539, 0.4941], ["O", 0.3248, 0.9059, 0.7259], ["O", 0.6183, 0.5332, 0.0838], ["Zn", 0.6212, 0.6094, 0.2337], ["O", 0.6814, 0.1978, 0.6276], ["In", 0.6051, 0.8029, 0.3915], ["O", 0.9858, 0.9797, 0.3963], ["In", 0.3083, 0.8373, 0.4092], ["O", 0.8041, 0.7878, 0.7742], ["O", 0.1878, 0.1068, 0.591], ["O", 0.4111, 0.405, 0.1889], ["In", 0.5485, 0.5534, 0.904], ["In", 0.0715, 0.6503, 0.8781], ["O", 0.1709, 0.4461, 0.1881], ["Zn", 0.8749, 0.7078, 0.2725], ["In", 0.2101, 0.7103, 0.1662], ["O", 0.1695, 0.8254, 0.5105], ["O", 0.8919, 0.4351, 0.1137], ["Zn", 0.9567, 0.2497, 0.4362], ["O", 0.3692, 0.1376, 0.8465], ["O", 0.351, 0.3949, 0.4215], ["O", 0.2601, 0.669, 0.343], ["O", 0.2017, 0.5628, 0.5537], ["O", 0.7668, 0.5945, 0.3098], ["O", 0.2422, 0.1982, 0.272], ["O", 0.0349, 0.8285, 0.9205], ["O", 0.622, 0.117, 0.8715], ["O", 0.6552, 0.303, 0.2167], ["O", 0.1877, 0.0261, 0.9266], ["Zn", 0.2128, 0.1583, 0.4344], ["In", 0.3793, 0.5352, 0.3135], ["O", 0.5825, 0.7816, 0.2066], ["Zn", 0.1382, 0.376, 0.8206], ["Zn", 0.0537, 0.0347, 0.8245], ["Zn", 0.3322, 0.6964, 0.9008], ["O", 0.4593, 0.6481, 0.6593], ["O", 0.9776, 0.5802, 0.4703], ["O", 0.6718, 0.7263, 0.5403], ["Zn", 0.1879, 0.8219, 0.685], ["Zn", 0.074, 0.9897, 0.5359], ["O", 0.2747, 0.8072, 0.0083], ["O", 0.887, 0.0316, 0.8382], ["O", 0.3112, 0.0204, 0.4017], ["O", 0.9071, 0.638, 0.9379], ["O", 0.0665, 0.205, 0.8166], ["Zn", 0.1383, 0.9026, 0.0208], ["O", 0.4978, 0.7261, 0.9286], ["Zn", 0.5767, 0.8707, 0.8876], ["Zn", 0.0809, 0.2223, 0.6463], ["In", 0.2942, 0.4676, 0.0573], ["In", 0.4066, 0.3169, 0.8316], ["O", 0.9912, 0.6401, 0.7159], ["O", 0.5705, 0.9151, 0.7243], ["Zn", 0.3172, 0.0792, 0.6912], ["O", 0.438, 0.1212, 0.1744], ["In", 0.5792, 0.5758, 0.5535], ["O", 0.495, 0.2958, 0.9889], ["In", 0.8163, 0.9961, 0.4273], ["In", 0.3208, 0.5517, 0.6936], ["Zn", 0.3292, 0.9577, 0.8888], ["In", 0.7889, 0.5598, 0.0414], ["O", 0.8279, 0.2872, 0.7931], ["O", 0.7817, 0.8454, 0.3301], ["O", 0.3674, 0.6259, 0.143], ["O", 0.7613, 0.1509, 0.3627], ["O", 0.448, 0.1401, 0.6166], ["In", 0.7206, 0.8855, 0.158], ["O", 0.8067, 0.7262, 0.1162], ["Zn", 0.6975, 0.8464, 0.6544], ["O", 0.0589, 0.9271, 0.6921], ["Zn", 0.4498, 0.8177, 0.6624], ["In", 0.8316, 0.612, 0.7669], ["Zn", 0.5738, 0.0934, 0.7167]]}, "run_times": ["r²SCAN and HSE06 on the channel's crystal in our DFT code (4 atoms): 11 s on 16 vCPUs (Intel Xeon).", "melt, quench and vibrations of the glass with PET-MAD, 6 runs (126 atoms): 2,170 to 3,081 s each on 4 vCPUs (AMD EPYC).", "r²SCAN relaxation of the glass in our DFT code, 6 runs (126 atoms): 197 to 872 s each on 16 vCPUs (AMD EPYC).", "levels of the glass in our DFT code, once with HSE06 and twice with dielectric-dependent PBE0, 6 runs (126 atoms): 428 to 896 s each on 16 vCPUs (AMD EPYC, Intel Xeon).", "melt and quench of the insulator on the channel with PET-MAD, 10 runs (312 atoms): 725 to 1,678 s each on 16 vCPUs (AMD EPYC, Intel Xeon).", "r²SCAN relaxation of the stack in our DFT code, 10 runs (402 atoms): 415 to 850 s each on 16 vCPUs (AMD EPYC, Intel Xeon)."]}